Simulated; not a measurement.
{"material": "amorphous SiO₂/largely crystalline HfO₂ with an oxide layer of 75% Sr and 25% Sn", "family": "dipole layers between amorphous silica and largely crystalline hafnia", "design": {"dopant": "Sr", "codopant": "Sn", "share": 25}, "added_cations_1e14_per_cm2": {"Sn": 1.81, "Sr": 5.44}, "method": "Learned potentials made this structure. NEP89 quenched the two films, and PET-MAD relaxed them, and then, with every mass set to 25 u, melted the middle of the stack at 5000 K, held it at 3200 K for 4.5 ps, cooled it to 1400 K in 9 ps and then to 100 K, and relaxed it. r²SCAN at 500 eV (PAW, Γ point, dipole correction) then relaxed it for up to 12 steps, towards 0.12 eV/Å. Atoms tagged 0 stayed where the potentials put them, and those tagged 2 moved as one body. The undoped stacks' and crystalline oxides' values were calculated beforehand in the DFT code, with the same PAW files. A threshold shift is the vacuum step of a blank, which is the same stack with a layer of HfO₂, less this stack's.", "check_against_measurements": "This method missed its check: for six elements, differences between mean shifts were 0.32 V off, where 0.25 was allowed and predicting no change gives 0.44. That supports a large change's direction, and not its size. The other quantities are unchecked. No measured shift was compared for Sn. Measured with Sr alone, in other stacks: the most negative of five caps of unknown dose (Kirsch et al., Applied Physics Letters, 2008), whose shifts were 0.25 to 0.6 V in size (Sivasubramani et al., VLSI Symposium 2007).", "limits": "There is no silicon channel, gate metal or fixed charge, and the layer was put at the interface by hand. The potentials have no explicit long-range electrostatics. PET-MAD's energies favour large dipoles more than r²SCAN's do, so it probably exaggerates differences between layers. The slab's free faces can set its gap. The melt's height is fixed by an assumed volume for each oxide, which the added thickness mostly repeats.", "note": "This is one small glass. Its step scatters from glass to glass by 0.6 to 1.2 V, depending on the layer, so only the mean of many is a prediction. A state's shares are as the DFT code divides it among the atoms, and another division would give other shares.", "zero_of_the_shifts": "The blank only adds HfO₂ to HfO₂, which should shift nothing, yet its vacuum step lies 0.26 ± 0.05 V from that of the stack with no layer, for an unknown cause. So the zero of these shifts is unsure by about that much, and those from the blank were mostly more negative than the measured ones.", "threshold_shift_of_all_cells_V": {"mean": -0.89, "standard_error": 0.088, "cells": 121, "mean_from_the_stack_with_no_layer": -0.623}, "r2SCAN": {"vacuum_step_hafnia_less_silica_eV": -1.667, "slab_gap_eV": 3.309, "highest_filled_state_shares": {"Si": 0.04, "O": 0.94, "Hf": 0.0, "Sr": 0.02, "Sn": 0.0}, "lowest_empty_state_shares": {"Si": 0.03, "O": 0.54, "Hf": 0.21, "Sr": 0.04, "Sn": 0.19}, "threshold_shift_V": 0.159, "largest_force_left_eV_per_angstrom": 0.088, "dopants": {"Sn": {"effective_coordination_number": 5.75, "oxygen_bond_angstrom": 2.074, "share_of_its_oxygens_on_Si": 0.5, "share_of_its_oxygens_on_Hf": 0.58}, "Sr": {"effective_coordination_number": 5.39, "oxygen_bond_angstrom": 2.558, "share_of_its_oxygens_on_Si": 0.52, "share_of_its_oxygens_on_Hf": 0.59}}, "Si_O_Si_bridges": 41, "oxygens_on_one_Si": 15, "O_O_bonds": 0}, "structure_from_the_learned_potentials": {"cell_angstrom": [10.5, 10.5, 29.0], "elements": "Si O O O O O O Si O Si O O Si O Si Si O O O O O O O Si O Si Si Si O Si O O Si O Si O O O Si Si O O O O O O Si Si O O O O O O Si Si O O O O O Si Si O O O O Si O Si O Si O Hf Hf O Hf Hf Hf O O Hf Hf O O Hf Hf O Hf O O O O O O O Hf O Hf Hf O O O Hf O O O O O O Hf O O Hf O O O Hf O O O Hf O O O Hf O Hf O O O O O O O Hf Hf O Hf Hf O O O O Sr O Sr O Sn Sr O O Sr Sr O O O O Sn O Sr O", "tags": "000101010101000101100110101010011100000101101001111000110010110010111110122221212221221211212122211112212211221111111222222112211121212112212111111111111111111111", "positions_angstrom": [[4.192, 7.309, 6.164], [10.113, 2.678, 6.84], [5.676, 0.878, 5.042], [4.387, 7.179, 12.099], [7.445, 2.252, 6.548], [5.864, 4.097, 15.266], [2.158, 2.069, 6.319], [1.106, 9.888, 10.575], [2.629, 6.923, 5.937], [6.503, 2.685, 15.693], [1.363, 6.406, 8.265], [1.215, 8.927, 9.263], [7.486, 5.762, 8.499], [6.693, 7.176, 8.386], [5.198, 10.013, 5.861], [7.996, 1.676, 10.272], [8.448, 8.192, 6.298], [7.741, 5.376, 10.015], [7.886, 8.414, 11.05], [10.499, 6.681, 5.897], [5.989, 3.708, 5.174], [7.018, 2.984, 10.553], [10.181, 7.088, 10.214], [3.377, 1.341, 7.114], [9.039, 1.634, 11.446], [1.363, 6.176, 6.637], [2.273, 3.685, 12.161], [5.959, 2.256, 5.925], [3.426, 4.772, 11.818], [1.162, 3.162, 7.0], [6.44, 9.789, 6.883], [8.493, 4.425, 12.37], [1.2, 7.32, 9.605], [6.958, 0.385, 10.421], [8.837, 1.728, 7.145], [5.156, 6.067, 5.805], [8.263, 9.516, 8.701], [6.666, 4.734, 7.545], [5.213, 7.354, 9.002], [2.853, 8.021, 12.272], [4.788, 8.552, 5.258], [6.021, 5.155, 11.91], [4.74, 6.037, 9.785], [4.737, 2.256, 7.025], [2.7, 2.904, 13.482], [1.644, 3.34, 8.556], [6.424, 5.077, 5.951], [7.351, 4.403, 11.256], [1.519, 9.739, 15.304], [2.487, 2.652, 10.908], [1.814, 7.282, 13.405], [8.926, 6.031, 7.815], [8.643, 1.626, 8.753], [3.774, 10.405, 6.531], [4.575, 5.742, 11.381], [9.473, 8.017, 11.325], [4.245, 7.67, 7.762], [7.83, 5.786, 5.45], [5.611, 8.732, 9.837], [1.404, 4.589, 6.314], [3.673, 8.872, 13.561], [7.137, 9.369, 9.912], [8.938, 6.659, 6.305], [8.978, 0.225, 6.533], [1.029, 7.362, 16.623], [2.813, 1.052, 8.612], [2.262, 7.168, 10.822], [1.922, 2.035, 9.556], [0.868, 0.912, 10.108], [1.47, 0.417, 16.473], [1.818, 10.205, 17.958], [8.029, 9.513, 7.09], [0.456, 6.338, 19.044], [9.559, 1.519, 23.531], [4.311, 9.352, 22.43], [0.812, 7.913, 23.954], [6.06, 1.517, 23.532], [6.148, 9.863, 16.049], [9.559, 6.768, 23.53], [6.525, 7.476, 16.146], [2.561, 8.236, 22.138], [7.808, 9.355, 22.433], [2.56, 6.765, 23.527], [8.605, 1.363, 19.079], [0.806, 5.472, 23.897], [0.81, 4.102, 22.428], [9.706, 2.956, 19.793], [7.805, 5.475, 23.903], [2.392, 0.533, 19.807], [7.728, 0.076, 17.007], [7.811, 2.667, 23.957], [9.874, 3.409, 17.836], [6.06, 2.988, 22.142], [8.792, 5.976, 17.374], [7.811, 7.916, 23.958], [4.309, 7.913, 23.956], [7.808, 4.105, 22.431], [4.466, 4.259, 20.191], [4.739, 7.399, 17.465], [6.02, 10.427, 19.665], [3.213, 7.448, 18.72], [2.56, 2.985, 22.136], [4.308, 2.664, 23.956], [7.167, 5.592, 16.251], [7.805, 0.226, 23.906], [9.548, 0.266, 21.946], [5.791, 1.808, 19.209], [8.239, 5.903, 14.648], [0.812, 2.664, 23.955], [2.555, 0.261, 21.945], [1.321, 8.018, 18.58], [3.724, 6.495, 15.93], [10.338, 0.738, 16.392], [2.567, 4.232, 19.504], [7.034, 3.143, 17.262], [4.215, 9.043, 16.19], [0.334, 4.975, 15.184], [0.81, 9.352, 22.429], [9.558, 8.24, 22.142], [6.055, 0.264, 21.946], [0.806, 0.222, 23.898], [4.31, 4.102, 22.429], [2.556, 5.511, 21.944], [2.849, 2.326, 19.242], [5.852, 5.544, 18.036], [6.06, 6.765, 23.53], [6.054, 5.514, 21.944], [6.133, 3.754, 19.18], [4.172, 9.98, 20.237], [0.454, 1.347, 19.971], [4.31, 0.222, 23.901], [7.302, 9.532, 14.47], [6.061, 8.238, 22.142], [0.837, 4.405, 12.336], [9.547, 5.515, 21.945], [9.612, 10.23, 19.773], [0.259, 5.363, 17.114], [9.559, 2.989, 22.142], [2.56, 1.516, 23.529], [9.923, 5.388, 13.388], [4.309, 5.471, 23.9], [0.974, 9.344, 20.303], [7.896, 4.022, 20.163], [0.774, 4.035, 20.353], [8.993, 0.713, 13.432], [10.254, 9.451, 11.448], [9.242, 8.523, 16.108], [5.83, 9.122, 18.153], [2.65, 8.015, 15.129], [3.346, 0.704, 13.973], [9.764, 8.782, 18.449], [8.035, 2.311, 15.166], [6.696, 7.468, 13.288], [3.129, 4.016, 15.519], [2.416, 1.621, 16.086], [7.791, 9.46, 20.325], [5.564, 1.357, 15.554], [2.336, 9.579, 11.622], [8.772, 1.799, 17.04], [9.405, 7.269, 12.748], [8.668, 6.764, 19.756], [2.096, 4.608, 17.663]]}, "structure_after_r2SCAN": {"cell_angstrom": [10.5, 10.5, 29.0], "elements": "Si O O O O O O Si O Si O O Si O Si Si O O O O O O O Si O Si Si Si O Si O O Si O Si O O O Si Si O O O O O O Si Si O O O O O O Si Si O O O O O Si Si O O O O Si O Si O Si O Hf Hf O Hf Hf Hf O O Hf Hf O O Hf Hf O Hf O O O O O O O Hf O Hf Hf O O O Hf O O O O O O Hf O O Hf O O O Hf O O O Hf O O O Hf O Hf O O O O O O O Hf Hf O Hf Hf O O O O Sr O Sr O Sn Sr O O Sr Sr O O O O Sn O Sr O", "tags": "000101010101000101100110101010011100000101101001111000110010110010111110122221212221221211212122211112212211221111111222222112211121212112212111111111111111111111", "positions_angstrom": [[4.192, 7.309, 6.164], [10.113, 2.678, 6.84], [5.676, 0.878, 5.042], [4.41, 7.186, 12.014], [7.445, 2.252, 6.548], [5.811, 4.023, 15.09], [2.158, 2.069, 6.319], [1.093, 9.909, 10.548], [2.629, 6.923, 5.937], [6.425, 2.604, 15.534], [1.363, 6.406, 8.265], [1.154, 8.948, 9.235], [7.486, 5.762, 8.499], [6.693, 7.176, 8.386], [5.198, 10.013, 5.861], [7.98, 1.663, 10.26], [8.448, 8.192, 6.298], [7.743, 5.367, 10.01], [7.894, 8.424, 11.036], [10.499, 6.681, 5.897], [5.989, 3.708, 5.174], [6.988, 2.962, 10.523], [10.195, 7.084, 10.236], [3.377, 1.341, 7.114], [9.01, 1.601, 11.44], [1.363, 6.176, 6.637], [2.225, 3.733, 12.078], [5.959, 2.256, 5.925], [3.41, 4.802, 11.815], [1.162, 3.162, 7.0], [6.44, 9.789, 6.883], [8.468, 4.378, 12.328], [1.191, 7.341, 9.58], [6.926, 0.382, 10.396], [8.837, 1.728, 7.145], [5.156, 6.067, 5.805], [8.263, 9.516, 8.701], [6.666, 4.734, 7.545], [5.213, 7.354, 9.002], [2.885, 8.028, 12.188], [4.788, 8.552, 5.258], [6.001, 5.129, 11.873], [4.749, 6.003, 9.736], [4.737, 2.256, 7.025], [2.546, 2.929, 13.408], [1.644, 3.34, 8.556], [6.424, 5.077, 5.951], [7.326, 4.375, 11.223], [1.408, 9.679, 15.105], [2.536, 2.67, 10.869], [1.833, 7.274, 13.276], [8.926, 6.031, 7.815], [8.643, 1.626, 8.753], [3.774, 10.405, 6.531], [4.571, 5.731, 11.331], [9.477, 8.034, 11.323], [4.245, 7.67, 7.762], [7.83, 5.786, 5.45], [5.605, 8.726, 9.839], [1.404, 4.589, 6.314], [3.703, 8.864, 13.488], [7.13, 9.368, 9.899], [8.938, 6.659, 6.305], [8.978, 0.225, 6.533], [0.974, 7.302, 16.471], [2.813, 1.052, 8.612], [2.314, 7.207, 10.733], [1.928, 2.042, 9.544], [0.864, 0.942, 10.114], [1.358, 0.339, 16.283], [1.756, 10.139, 17.758], [8.029, 9.513, 7.09], [0.375, 6.286, 18.879], [9.514, 1.502, 23.316], [4.266, 9.335, 22.215], [0.767, 7.896, 23.739], [6.015, 1.5, 23.316], [6.035, 9.782, 15.933], [9.514, 6.751, 23.315], [6.397, 7.379, 15.952], [2.516, 8.219, 21.922], [7.764, 9.338, 22.218], [2.515, 6.748, 23.312], [8.532, 1.325, 18.95], [0.762, 5.456, 23.682], [0.765, 4.085, 22.213], [9.666, 2.908, 19.604], [7.76, 5.458, 23.688], [2.359, 0.512, 19.579], [7.533, 0.049, 16.987], [7.766, 2.65, 23.742], [9.8, 3.342, 17.64], [6.015, 2.971, 21.927], [8.709, 5.92, 17.213], [7.766, 7.899, 23.743], [4.264, 7.896, 23.741], [7.763, 4.088, 22.216], [4.417, 4.221, 20.018], [4.656, 7.281, 17.344], [5.992, 10.368, 19.447], [3.128, 7.258, 18.607], [2.515, 2.968, 21.921], [4.263, 2.647, 23.741], [7.087, 5.518, 16.081], [7.76, 0.209, 23.691], [9.503, 0.249, 21.731], [5.709, 1.748, 19.03], [8.199, 5.878, 14.533], [0.767, 2.647, 23.74], [2.51, 0.244, 21.73], [1.27, 7.948, 18.416], [3.652, 6.434, 15.789], [10.203, 0.607, 16.266], [2.516, 4.242, 19.335], [6.946, 3.072, 17.102], [4.089, 8.98, 16.148], [0.282, 4.915, 15.035], [0.765, 9.335, 22.214], [9.514, 8.223, 21.927], [6.01, 0.248, 21.731], [0.762, 0.206, 23.683], [4.265, 4.086, 22.214], [2.512, 5.494, 21.729], [2.792, 2.322, 19.065], [5.764, 5.459, 17.866], [6.015, 6.748, 23.315], [6.009, 5.497, 21.729], [6.074, 3.687, 19.02], [4.133, 9.947, 20.02], [0.418, 1.299, 19.753], [4.265, 0.205, 23.686], [7.282, 9.482, 14.422], [6.016, 8.221, 21.927], [0.797, 4.476, 12.142], [9.502, 5.498, 21.73], [9.571, 10.181, 19.562], [0.182, 5.298, 16.963], [9.514, 2.972, 21.927], [2.515, 1.499, 23.314], [9.899, 5.378, 13.274], [4.264, 5.454, 23.685], [0.934, 9.302, 20.1], [7.846, 3.981, 19.969], [0.722, 3.996, 20.148], [9.001, 0.59, 13.398], [10.263, 9.463, 11.446], [9.163, 8.406, 15.931], [5.764, 8.97, 18.014], [2.608, 7.99, 15.014], [3.23, 0.701, 13.73], [9.709, 8.716, 18.263], [7.96, 2.217, 15.028], [6.644, 7.456, 13.217], [3.116, 3.963, 15.416], [2.275, 1.557, 15.883], [7.752, 9.406, 20.122], [5.476, 1.285, 15.391], [2.35, 9.601, 11.564], [8.669, 1.723, 16.905], [9.404, 7.305, 12.753], [8.581, 6.726, 19.563], [2.011, 4.546, 17.496]]}, "run_times": ["melt and quench of 2 cells with the learned potential PET-MAD, 64 runs (162 atoms): 2,131 to 4,715 s each on 4 vCPUs (AMD EPYC, Intel Xeon).", "r²SCAN relaxation, 127 runs (162 atoms): 116 to 2,075 s each on 16 vCPUs (AMD EPYC, Intel Xeon).", "HSE06 single point, 3 runs (162 atoms): 518 to 958 s each on 16 vCPUs (AMD EPYC)."]}